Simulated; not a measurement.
{"formula": "CsK2UF8", "space_group": "I4/mmm", "property": "band gap", "method": {"name": "HSE06, without phonons or spin–orbit coupling", "program": "dft", "known_error": "We have no test on such magnets, and in our tests on four magnetic dioxides of actinides HSE06 missed the measured gap by 0.3 eV on average."}, "notes": ["Spin–orbit coupling, which is left out, splits a partly filled f shell, and may change this gap markedly.", "Coordinates of k are in the reciprocal axes of the conventional cell.", "The remaining notes are on the crystal's structure and ground state.", "The ground state's moments on uranium are the spins alone, without the orbital moments that spin–orbit coupling brings. The real moments on uranium, and their order, may be quite different, or they may vanish.", "r²SCAN+U can choose the wrong magnetic order, or give one to a crystal that really has none."], "caution": "The crystal's structure or ground state is in some doubt; see the notes after the results.", "values": {"band_gap_eV": 3.41, "gap_type": "direct", "valence_top_at": "zone-boundary point k = (0.5, 0.5, 0)", "conduction_bottom_at": "zone-boundary point k = (0.5, 0.5, 0)", "least_direct_gap_eV": 3.41, "band_gap_with_spin_orbit_eV": null, "sizes_of_the_largest_moments_within_atomic_spheres_μB": {"U": 0.88}}, "structure": {"cell": {"a": 6.329, "c": 11.152}, "sites": [["Cs", "2a", 0, 0, 0], ["K", "4d", 0, 0.5, 0.25], ["U", "2b", 0, 0, 0.5], ["F", "16m", 0.2004, 0.2004, 0.3855]], "relaxed_in": "r²SCAN+U (U = 1 eV on uranium)", "starting_structure": "a calculated one, made by putting other elements into a structure from the Materials Project or the Crystallography Open Database and relaxing it with the learned potential PET-OMat"}, "ground_state": {"method": "r²SCAN+U", "program": "dft", "energy_above_hull_meV_per_atom": 10, "band_gap_eV": 1.71, "band_gap_with_spin_orbit_eV": 1.49, "magnetic_order": "ferromagnetic", "kind_of_order_is_decided_in_this_method": false}, "notes_on_the_results": {"notes": ["Both edges belong to the majority spin.", "The conduction bands are as low at the zone-boundary point k = (0.5, 0, 0.5), to within 0.01 eV.", "HSE06 with spin–orbit coupling isn't set up here for magnets. The change that the coupling makes in r²SCAN+U would leave a gap of 3.19 eV, but what it does to this partly filled shell there needn't hold in HSE06.", "The remaining notes are on the crystal's structure and ground state.", "The magnetic order is undecided, since the lowest states are too close to rank with confidence."]}, "run_times": {"this_property": ["HSE06 single point with band energies, 2 runs (12 atoms, 32 k-points, bands at 5 k-points, spin-polarised): 54 to 66 s each on 16 vCPUs (AMD EPYC).", "PBEsol+U single point, 2 runs (12 atoms, 16 k-points, spin-polarised): 7 to 12 s each on 4 vCPUs (Intel Xeon).", "PBEsol+U search for the lowest filling of the orbitals (12 atoms, 16 k-points, spin-polarised, light settings): 27 s on 4 vCPUs (Intel Xeon).", "Together these used 35 vCPU-minutes."]}}